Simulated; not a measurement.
{"formula": "LiBeAs", "space_group": "P4/nmm", "property": "Seebeck coefficient against doping and temperature", "of": {"carriers": "holes"}, "method": {"name": "Boltzmann equation at a constant relaxation time, on HSE06's bands with spin–orbit coupling, as our own script fitted them to its levels and r²SCAN's", "program": "The DFT code and BoltzTraP2 26.3.1", "known_error": "In our only tests with gaps over 1 eV in r²SCAN, on three oxides and TiCoSb, whose gaps reach 2.2 eV, it fell short of all 14 measured coefficients, typically by a third."}, "notes": ["BoltzTraP2 interpolated the bands from 289 k-points that symmetry leaves distinct, and misses further points near the edges by about 1 meV.", "Each mass is that of one parabolic band with as many holes and the same conductivity or Seebeck coefficient.", "The values without an axis are for grains of all orientations side by side.", "While one sign of carrier conducts, the coefficient depends on how the relaxation time changes with energy, and not on its length. The second set of values has scattering in proportion to the density of states, which in doped crystals missed measurements by more, nearly always falling short, and sometimes had the wrong sign.", "The highest power factor is sought among the dopings of 10¹⁷ to 10²¹ per cm³ that give the coefficient the carriers' own sign, and leave the Fermi level within 0.5 eV of the gap.", "Doping only moves the Fermi level in the static crystal's bands, which is crude at 10²¹ per cm³. Phonon drag and polarons are left out, and whether the crystal can be so doped or so heated isn't calculated.", "The remaining notes are on the crystal's structure and ground state.", "The gap in r²SCAN is typically 20 to 30% too narrow, by our tests."], "caution": "The crystal's structure or ground state is in some doubt; see the notes after the results.", "structure": {"origin_choice": 2, "cell": {"a": 3.738, "c": 6.193}, "sites": [["Li", "2c", 0.25, 0.25, 0.3494], ["Be", "2a", 0.75, 0.25, 0], ["As", "2c", 0.25, 0.25, 0.7776]], "relaxed_in": "r²SCAN", "starting_structure": "a measured one from the Crystallography Open Database"}, "values": {"net_doping_per_cm3": [1e+18, 1e+19, 1e+20, 1e+21], "seebeck_coefficient_microvolt_per_K": {"300 K": [484, 303, 148, 36], "600 K": [608, 411, 222, 72], "900 K": [663, 465, 271, 104]}, "seebeck_coefficient_with_scattering_by_density_of_states_microvolt_per_K": {"300 K": [325, 151, 85, 17], "600 K": [490, 299, 148, 36], "900 K": [574, 378, 199, 57]}, "seebeck_coefficient_by_axis_microvolt_per_K": {"a": {"300 K": [486, 306, 150, 37], "600 K": [611, 414, 225, 75], "900 K": [666, 469, 274, 108]}, "c": {"300 K": [472, 290, 137, 28], "600 K": [591, 394, 206, 54], "900 K": [641, 444, 249, 76]}}, "conductivity_over_relaxation_time_1e18_per_ohm_m_s": {"300 K": [0.077, 0.76, 7.6, 65], "600 K": [0.074, 0.74, 7.3, 64], "900 K": [0.07, 0.7, 6.9, 61]}, "conductivity_over_relaxation_time_by_axis_1e18_per_ohm_m_s": {"a": {"300 K": [0.095, 0.95, 9.6, 86], "600 K": [0.094, 0.94, 9.3, 84], "900 K": [0.09, 0.9, 8.9, 81]}, "c": {"300 K": [0.04, 0.4, 3.7, 25], "600 K": [0.034, 0.34, 3.3, 23], "900 K": [0.03, 0.3, 2.9, 21]}}, "undoped_seebeck_coefficient_microvolt_per_K": {"900 K": 0}, "undoped_seebeck_coefficient_with_scattering_by_density_of_states_microvolt_per_K": {"900 K": -458}, "undoped_seebeck_coefficient_by_axis_microvolt_per_K": {"a": {"900 K": -51}, "c": {"900 K": 475}}, "undoped_conductivity_over_relaxation_time_1e18_per_ohm_m_s": {"900 K": 0.0008}, "undoped_conductivity_over_relaxation_time_by_axis_1e18_per_ohm_m_s": {"a": {"900 K": 0.0011}, "c": {"900 K": 0.00023}}, "undoped_carriers_of_each_sign_per_cm3": {"900 K": 5500000000000000.0}, "fermi_level_below_the_valence_band_top_eV": {"300 K": [-0.05, 0.01, 0.09, 0.31], "600 K": [-0.2, -0.08, 0.06, 0.3], "900 K": [-0.37, -0.19, 0.0, 0.28]}, "conductivity_mass_in_electron_masses": {"300 K": [0.37, 0.37, 0.37, 0.43], "600 K": [0.38, 0.38, 0.39, 0.44], "900 K": [0.4, 0.4, 0.41, 0.46]}, "seebeck_mass_in_electron_masses": {"300 K": [0.93, 1.0, 1.3, 1.2], "600 K": [1.2, 1.2, 1.2, 1.2], "900 K": [1.2, 1.2, 1.2, 1.3]}, "highest_power_factor_over_relaxation_time_1e10_W_per_m_K2_s": {"300 K": 17, "600 K": 42, "900 K": 71}, "doping_at_that_power_factor_per_cm3": {"300 K": 1e+20, "600 K": 3e+20, "900 K": 5e+20}, "seebeck_coefficient_at_that_power_factor_microvolt_per_K": {"300 K": 135, "600 K": 145, "900 K": 148}, "gap_of_these_bands_eV": 1.49}, "ground_state": {"method": "r²SCAN", "program": "dft", "energy_above_hull_meV_per_atom": 0, "magnetic_order": "none"}, "notes_on_the_results": {"notes": ["The bands are r²SCAN's, corrected by a fit to HSE06's own levels at 64 k-points. Near the edges the fit misses a point that is left out of it by about 1 meV, on average.", "The bands have a gap of 1.49 eV, against a gap of 1.33 eV in r²SCAN with spin–orbit coupling.", "Within 0.3 eV of their top, the valence bands have maxima at Γ (one valley) and at Γ (one valley, 0.18 eV lower).", "The undoped values hang on the gap, and the coefficient above all on the assumption that electrons and holes have the same relaxation time. At 900 K they hold only for a perfect crystal, since a real one's defects can outnumber so few carriers. At 300 and 600 K the gap is too wide for the sums to give them.", "The remaining notes are on the crystal's structure and ground state.", "Learned potentials relaxed some other structures of this formula and put them higher, and DFT didn't calculate them, so one may still be lower."]}, "run_times": {"this_property": ["r²SCAN+SOC single point with band energies, 3 runs (6 atoms, 100 k-points): from 6 s (bands at 4 k-points) to 10 s (bands at 50 k-points) on 4 vCPUs (AMD EPYC), summing to 23 s.", "r²SCAN+SOC single point with band energies, 3 runs (6 atoms, 100 k-points): from 7 s (bands at 118 k-points) to 10 s (bands at 68 k-points) on 16 vCPUs (AMD EPYC), summing to 25 s.", "Gaussian-process model of a hybrid's correction to the bands, 3 runs: 1 s each on 4 vCPUs (Intel Xeon), summing to 3 s.", "HSE06+SOC single point with band energies, 2 runs (6 atoms, 72 k-points, light settings): 27 s (bands at 28 k-points) and 28 s (bands at 20 k-points) on 16 vCPUs (AMD EPYC).", "BoltzTraP2, band interpolation and Boltzmann transport (6 atoms, 7 bands, 289 irreducible k-points): 14 s on 4 vCPUs (Intel Xeon).", "BoltzTraP2, band interpolation and search for valleys (6 atoms, 7 bands, 289 irreducible k-points): 12 s on 4 vCPUs (Intel Xeon).", "Together these used 25 vCPU-minutes."]}}